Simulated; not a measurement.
{"formula": "HfZrSi2", "space_group": "Pmn2_1", "property": "relaxed structure and formation energy", "method": {"name": "r²SCAN", "program": "dft", "known_error": "On alloys and other crystals with few anions or none in our tests, it missed measured formation enthalpies by 0.05 eV per atom and volumes by 1.5% on average. Its competing phases and elements may have used any of our builds. Put on one zero, their energies agreed within 0.13 meV per atom in nine of ten, but about one magnetic run in fifty ended in another state."}, "notes": ["A learned potential took the relaxation's first steps, and DFT finished it. No distortion of lower symmetry was looked for, except any that an order of spins or orbitals brings, so the crystal may be unstable against one.", "The values with spin–orbit coupling rest on a further run, with no atom moved. All the others leave it out.", "The hull is built from a list of measured and predicted phases of these elements, in the same method. Most of those were relaxed by a learned potential and then loosely by DFT, which in a few left the potential's cell as it was.", "In our tests the cohesive energies of 22 transition metals missed by 0.4 eV per atom on average, and a compound carries its elements' errors in proportion.", "The states at the Fermi level are averaged over about 0.1 eV.", "A label such as Si1 counts that element's sites, in the structure's order.", "The formation energy is relative to hcp Hf, ω-Zr (lower in r²SCAN than its usual form) and diamond Si."], "values": {"formation_energy_eV_per_atom": -0.918, "energy_above_hull_meV_per_atom": 1, "cohesive_energy_eV_per_atom": 6.26, "band_gap_eV": 0.0, "states_at_fermi_level_per_eV_per_atom": 0.21, "unenhanced_sommerfeld_coefficient_mJ_per_K2_per_mol_of_atoms": 0.48, "density_g_per_cm3": 7.82, "volume_Å3_per_atom": 17.29, "magnetic_order": "none", "formation_energy_with_spin_orbit_eV_per_atom": -0.919, "band_gap_with_spin_orbit_eV": 0.0, "states_at_fermi_level_with_spin_orbit_per_eV_per_atom": 0.2, "dimensions_of_bonding": 3, "is_polar": true, "nearest_neighbours_Å": {"Si–Si": 2.46, "Hf–Si": 2.71, "Zr–Si": 2.73}, "neighbours": {"Hf": "7 Si at 2.71 to 2.89 Å, 2 Zr at 3.35 Å and 4 Hf at 3.40 Å", "Zr": "7 Si (5 at 2.73, 1 at 2.86 and 1 at 2.92 Å), 2 Hf at 3.35 Å and 4 Zr at 3.41 Å", "Si1": "2 Si at 2.46 Å, 4 Hf (2 at 2.71, 1 at 2.72 and 1 at 2.85 Å) and 3 Zr (2 at 2.73 and 1 at 2.92 Å)", "Si2": "2 Si at 2.46 Å (100° apart), 3 Hf (2 at 2.72 and 1 at 2.89 Å) and 4 Zr (3 at 2.73 and 1 at 2.86 Å)"}, "lowest_mixture_of_other_formulas": [{"formula": "HfSi", "space_group": "Pnma", "share_of_atoms": 0.5, "formation_energy_eV_per_atom": -0.857, "structure_is_from": "the Materials Project"}, {"formula": "ZrSi", "space_group": "Cmcm", "share_of_atoms": 0.5, "formation_energy_eV_per_atom": -0.98, "structure_is_from": "the Materials Project"}], "energy_above_that_mixture_meV_per_atom": 1}, "structure": {"cell": {"a": 3.78, "b": 6.941, "c": 5.272}, "sites": [["Hf", "2a", 0, 0.0742, 0], ["Zr", "2a", 0, 0.5751, 0.2495], ["Si", "2a", 0, 0.2045, 0.5131], ["Si", "2a", 0, 0.7095, 0.7366]], "relaxed_in": "r²SCAN", "before_relaxation": {"source": "a calculated one from the Open Quantum Materials Database", "space_group": "Pmn2_1", "cell": {"a": 3.794, "b": 6.959, "c": 5.285}, "sites": [["Hf", "2a", 0, 0.0738, 0], ["Zr", "2a", 0, 0.5746, 0.2492], ["Si", "2a", 0, 0.205, 0.5137], ["Si", "2a", 0, 0.7095, 0.7354]]}}, "notes_on_the_results": {"notes": ["Another structure of this formula, one from Alexandria in space group Pmc2_1, lies 1 meV per atom above the crystal, which counts as a tie, and has nearly the same volume.", "No lower state came from starting with parallel spins.", "It has no gap, as the valence and conduction bands overlap, by at least 0.61 eV.", "With spin–orbit coupling it has no gap, as the valence and conduction bands overlap by at least 0.56 eV. Without it there is none, as they overlap by at least 0.61 eV. The two overlaps come from different k-points, so a change in them needn't all be the coupling's."]}, "run_times": {"relaxation_and_ground_state": ["The learned potential PET-MAD, first guess at the structure, which DFT may not use (8 atoms): 11 s on 4 vCPUs (Intel Xeon).", "r²SCAN single point, 5 runs (8 atoms): from 10 s (240 k-points, light settings) to 22 s (630 k-points) on 4 vCPUs (AMD EPYC), summing to 82 s.", "r²SCAN relaxation (8 atoms, 280 k-points, 6 steps): 13 s on 16 vCPUs (AMD EPYC).", "r²SCAN single point with band energies, 2 runs (8 atoms, 320 k-points): 10 s (bands at 282 k-points) and 21 s (bands at 881 k-points) on 16 vCPUs (AMD EPYC).", "r²SCAN single point with band energies, 2 runs (8 atoms, 320 k-points): 12 s (bands at 20 k-points) and 18 s (bands at 42 k-points) on 4 vCPUs (AMD EPYC).", "r²SCAN single point with density of states (8 atoms, 192 k-points, 1,536-point k-mesh for the density of states): 15 s on 16 vCPUs (AMD EPYC).", "r²SCAN+SOC single point with density of states (8 atoms, 192 k-points, 1,536-point k-mesh for the density of states): 45 s on 16 vCPUs (AMD EPYC).", "r²SCAN+SOC single point with band energies (8 atoms, 192 k-points, bands at 16 k-points): 14 s on 16 vCPUs (AMD EPYC).", "Together these used 40 vCPU-minutes."]}}